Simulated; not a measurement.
{"material": "amorphous Mg₀.₇Al₀.₃O₀.₉₉N₀.₁₁ on 4H-SiC", "family": "amorphous insulators on GaN and silicon carbide", "design": {"channel": "4H-SiC", "host": "Mg", "guest": "Al", "share": 0.3, "nitrogen": 0.1}, "what": "one cell of amorphous Mg₀.₇Al₀.₃O₀.₉₉N₀.₁₁", "formula": "Al19Mg44N7O62", "method": "Quenched from the melt with the learned potential PET-MAD, which also gave the vibrations, and relaxed with its cell in r²SCAN (our DFT code). The gap with vibrations is from one snapshot, so its difference from the gap at rest is noisy. A gap is at Γ. It passes over one filled level for every 20 anions, and up to as many empty ones that are spread over fewer than ten atoms. The optical permittivity is from r²SCAN in VASP.", "check_against_measurements": {"summary": "Barriers for holes were compared with 18 photoemission values from three groups, mostly of simple oxides on GaN. A change of insulator within one group's values was 0.63 eV off, against 1.03 eV for predicting no change, but among the metal oxides alone it was hardly better than predicting no change. Barriers for electrons failed the same check (1.6 eV off, no better than no change), and oxynitrides, the interface's own dipole and the other properties are unchecked.", "properties": {"barrier for holes": {"bar": "missed, with an error in a change of 0.63 eV, where 0.5 was allowed and predicting no change gives 1.03", "least_change_taken_as_resolved": "0.65 eV"}}, "failed": {"barrier for electrons": "an error in a change of 1.63 eV, against a bar of 0.50 and 1.60 for predicting no change"}}, "known_limit": "Against 12 measured cases on GaN and SiC, ten of this method's conduction edges were within about 0.8 eV, as often high as low. MgO's was about 3 eV too low, and that of an oxide of Al and Ti 1.5 eV too high. So a change in the barrier for electrons between insulators was no better than predicting none.", "caveats": ["By our own rule, a cell is partly crystallised if its cations' strongest Bragg peak is over half a perfect crystal's. Glassy ones have 0.15 to 0.4 of it, and some lie between.", "The hybrid's gaps of these glasses can miss those of real films by about 2 eV either way. Silica's is 9.9 eV against a measured 8.9 (Afanas'ev and Stesmans, 2000), and MgO's barriers on GaN are 2.3 eV for holes and 0.1 for electrons, against a measured 1.2 and 2.8 (Supardan and colleagues, 2019)."], "quench_ps": 13.8, "partly_crystallised": false, "density_g_cm3": 2.951, "optical_permittivity_zz": 2.966, "gap_ev": {"r2scan": 3.168, "hse06": 4.027, "dielectric_dependent_pbe0": 5.513, "dielectric_dependent_pbe0_with_vibrations": 5.261}, "cations": {"Al": {"anions_around": 4.158, "median_bond_angstrom": 1.804}, "Mg": {"anions_around": 4.614, "median_bond_angstrom": 2.037}}, "largest_force_left_ev_angstrom": 0.031, "structure_from_learned_potential": {"lattice_angstrom": [[11.541, 0.0, 0.0], [0.0, 11.541, 0.0], [0.0, 0.0, 11.541]], "sites_fractional": [["Mg", 0.2993, 0.3519, 0.1509], ["Al", 0.7895, 0.0745, 0.2837], ["Mg", 0.5756, 0.9569, 0.8937], ["Mg", 0.9812, 0.5598, 0.5979], ["O", 0.6365, 0.2871, 0.825], ["N", 0.1462, 0.1614, 0.6521], ["O", 0.7255, 0.7629, 0.8076], ["O", 0.0888, 0.8888, 0.6301], ["Mg", 0.9373, 0.4546, 0.8799], ["O", 0.1097, 0.9559, 0.0605], ["Mg", 0.7291, 0.3769, 0.6985], ["O", 0.8424, 0.1541, 0.4035], ["O", 0.1672, 0.3701, 0.3096], ["Mg", 0.8289, 0.1554, 0.5725], ["O", 0.664, 0.1058, 0.5742], ["O", 0.5318, 0.9299, 0.4799], ["Mg", 0.9305, 0.6574, 0.1078], ["Mg", 0.4709, 0.9445, 0.0946], ["Al", 0.6798, 0.9742, 0.4989], ["O", 0.3067, 0.9468, 0.7303], ["O", 0.785, 0.5055, 0.7939], ["O", 0.3403, 0.5395, 0.5621], ["Mg", 0.8631, 0.0396, 0.8885], ["O", 0.2204, 0.6954, 0.6895], ["O", 0.3349, 0.7069, 0.109], ["Al", 0.2684, 0.4127, 0.6151], ["O", 0.5708, 0.5552, 0.0293], ["O", 0.5026, 0.0308, 0.2391], ["Al", 0.8398, 0.6508, 0.7905], ["Mg", 0.4847, 0.2414, 0.5335], ["Al", 0.8134, 0.813, 0.3197], ["Mg", 0.468, 0.7709, 0.4868], ["O", 0.9953, 0.6058, 0.7844], ["Mg", 0.9383, 0.849, 0.5545], ["Mg", 0.846, 0.3177, 0.3726], ["O", 0.8528, 0.6673, 0.6301], ["Mg", 0.3517, 0.5882, 0.7807], ["Mg", 0.7466, 0.2723, 0.9494], ["N", 0.7155, 0.9461, 0.3393], ["Al", 0.4175, 0.1415, 0.3133], ["O", 0.3044, 0.827, 0.5161], ["O", 0.5787, 0.3606, 0.6109], ["Mg", 0.4475, 0.9893, 0.6274], ["Al", 0.0486, 0.9133, 0.9261], ["Mg", 0.9704, 0.8918, 0.1439], ["O", 0.5146, 0.5457, 0.7521], ["O", 0.8895, 0.173, 0.981], ["Mg", 0.0709, 0.1943, 0.9252], ["O", 0.395, 0.3596, 0.9886], ["Al", 0.7342, 0.7146, 0.5433], ["O", 0.8306, 0.4098, 0.008], ["O", 0.09, 0.1858, 0.1026], ["O", 0.4483, 0.1485, 0.709], ["Mg", 0.0793, 0.4594, 0.4266], ["O", 0.4498, 0.4174, 0.2109], ["Mg", 0.4208, 0.2021, 0.9297], ["Mg", 0.6193, 0.1491, 0.7314], ["Mg", 0.3129, 0.856, 0.8772], ["Mg", 0.2326, 0.6584, 0.5106], ["Mg", 0.7714, 0.3553, 0.1563], ["O", 0.5894, 0.843, 0.0205], ["Mg", 0.9824, 0.0319, 0.3999], ["O", 0.3192, 0.9265, 0.032], ["O", 0.8673, 0.2833, 0.6693], ["O", 0.1417, 0.8089, 0.8727], ["Mg", 0.591, 0.158, 0.1294], ["O", 0.9296, 0.2995, 0.2196], ["O", 0.956, 0.8517, 0.3761], ["O", 0.5183, 0.0814, 0.9948], ["Al", 0.7056, 0.8909, 0.7226], ["Mg", 0.4827, 0.6998, 0.0138], ["O", 0.0725, 0.6308, 0.4696], ["O", 0.6202, 0.315, 0.0713], ["Mg", 0.2013, 0.6071, 0.0623], ["O", 0.0254, 0.0321, 0.8271], ["Al", 0.1299, 0.6688, 0.8116], ["O", 0.929, 0.0416, 0.2211], ["Mg", 0.2555, 0.9566, 0.4003], ["O", 0.2174, 0.5774, 0.8927], ["O", 0.2769, 0.6254, 0.3425], ["N", 0.7608, 0.8688, 0.5798], ["N", 0.0891, 0.7337, 0.134], ["O", 0.2544, 0.1635, 0.9168], ["O", 0.3137, 0.1809, 0.2042], ["O", 0.9029, 0.8971, 0.9698], ["Mg", 0.0482, 0.4173, 0.1841], ["O", 0.5138, 0.5029, 0.4068], ["Mg", 0.6065, 0.6237, 0.3271], ["O", 0.2641, 0.8637, 0.2615], ["Mg", 0.1465, 0.2035, 0.2637], ["Al", 0.3508, 0.7305, 0.2617], ["Mg", 0.5554, 0.7111, 0.7546], ["O", 0.8423, 0.6499, 0.9606], ["O", 0.5511, 0.896, 0.7314], ["O", 0.8321, 0.7889, 0.1694], ["Al", 0.9355, 0.1717, 0.13], ["O", 0.5246, 0.2443, 0.3542], ["O", 0.0632, 0.3455, 0.8516], ["O", 0.7187, 0.0195, 0.8118], ["O", 0.4198, 0.7305, 0.8597], ["O", 0.9388, 0.0306, 0.5725], ["Mg", 0.0655, 0.6984, 0.3126], ["Al", 0.5664, 0.3893, 0.3189], ["Al", 0.5587, 0.9109, 0.3242], ["O", 0.3204, 0.3976, 0.757], ["Mg", 0.225, 0.1819, 0.5009], ["O", 0.5855, 0.6838, 0.5754], ["Al", 0.2115, 0.8396, 0.1156], ["Al", 0.511, 0.4215, 0.0678], ["Al", 0.0558, 0.0365, 0.6695], ["O", 0.7499, 0.1655, 0.1721], ["O", 0.1752, 0.441, 0.0771], ["N", 0.7186, 0.4347, 0.3001], ["Mg", 0.2231, 0.4019, 0.906], ["Al", 0.2292, 0.8437, 0.65], ["Mg", 0.7202, 0.5282, 0.9544], ["N", 0.4994, 0.7654, 0.3059], ["Mg", 0.2792, 0.1227, 0.753], ["N", 0.7637, 0.6778, 0.3899], ["Mg", 0.7614, 0.7983, 0.0042], ["Mg", 0.3454, 0.4718, 0.3887], ["Mg", 0.0391, 0.2998, 0.6861], ["O", 0.1388, 0.0862, 0.3833], ["Al", 0.835, 0.5399, 0.3495], ["Mg", 0.231, 0.0814, 0.0658], ["O", 0.3647, 0.0883, 0.4468], ["O", 0.115, 0.4283, 0.5955], ["Mg", 0.5188, 0.5206, 0.578], ["Mg", 0.4966, 0.3799, 0.7668], ["O", 0.9096, 0.4528, 0.4562], ["O", 0.3269, 0.3202, 0.5066], ["O", 0.9541, 0.5557, 0.2466]]}, "structure_after_r2scan": {"lattice_angstrom": [[11.163, 0.058, 0.01], [0.058, 11.519, -0.168], [0.01, -0.168, 11.696]], "sites_fractional": [["Mg", 0.3018, 0.348, 0.169], ["Al", 0.7683, 0.0761, 0.2774], ["Mg", 0.5784, 0.9571, 0.8887], ["Mg", 0.9683, 0.5551, 0.5985], ["O", 0.6534, 0.2658, 0.844], ["N", 0.1391, 0.1605, 0.6544], ["O", 0.7212, 0.7504, 0.8042], ["O", 0.0802, 0.8888, 0.6405], ["Mg", 0.986, 0.4972, 0.9069], ["O", 0.1113, 0.9537, 0.0674], ["Mg", 0.7424, 0.4199, 0.6657], ["O", 0.8237, 0.1559, 0.3993], ["O", 0.1805, 0.377, 0.3075], ["Mg", 0.8189, 0.1594, 0.5658], ["O", 0.6578, 0.0914, 0.5768], ["O", 0.5314, 0.9175, 0.4884], ["Mg", 0.9297, 0.64, 0.1151], ["Mg", 0.4882, 0.9736, 0.0939], ["Al", 0.6866, 0.9568, 0.5027], ["O", 0.3077, 0.9497, 0.7369], ["O", 0.8023, 0.4754, 0.8273], ["O", 0.3287, 0.5404, 0.5578], ["Mg", 0.856, 0.0411, 0.8951], ["O", 0.2253, 0.6998, 0.6963], ["O", 0.3322, 0.7055, 0.1149], ["Al", 0.261, 0.4163, 0.6153], ["O", 0.5784, 0.5774, 0.0364], ["O", 0.4865, 0.0105, 0.2535], ["Al", 0.8242, 0.6305, 0.7976], ["Mg", 0.488, 0.2414, 0.5262], ["Al", 0.8087, 0.8055, 0.3188], ["Mg", 0.4572, 0.765, 0.4905], ["O", 0.9827, 0.6253, 0.7629], ["Mg", 0.9553, 0.8301, 0.535], ["Mg", 0.8388, 0.3154, 0.3682], ["O", 0.7935, 0.5895, 0.6381], ["Mg", 0.3456, 0.5808, 0.7907], ["Mg", 0.8302, 0.3063, 0.8488], ["N", 0.7121, 0.9404, 0.3421], ["Al", 0.419, 0.1372, 0.3119], ["O", 0.2921, 0.8295, 0.5189], ["O", 0.5853, 0.3556, 0.6161], ["Mg", 0.4557, 0.9899, 0.6341], ["Al", 0.0445, 0.9178, 0.9348], ["Mg", 0.9672, 0.8827, 0.1503], ["O", 0.514, 0.5413, 0.7503], ["O", 0.8702, 0.1883, 0.9777], ["Mg", 0.068, 0.1947, 0.9265], ["O", 0.4313, 0.3674, 0.9508], ["Al", 0.7228, 0.6943, 0.5471], ["O", 0.9105, 0.4667, 0.0621], ["O", 0.0807, 0.1807, 0.0957], ["O", 0.4505, 0.1469, 0.7326], ["Mg", 0.0689, 0.4733, 0.4098], ["O", 0.4654, 0.4049, 0.1892], ["Mg", 0.4328, 0.1993, 0.9105], ["Mg", 0.6291, 0.1489, 0.7313], ["Mg", 0.3138, 0.8599, 0.881], ["Mg", 0.218, 0.6637, 0.5199], ["Mg", 0.7972, 0.3678, 0.1533], ["O", 0.5932, 0.854, 0.0186], ["Mg", 0.9698, 0.032, 0.3934], ["O", 0.3296, 0.9289, 0.0372], ["O", 0.8572, 0.2827, 0.6764], ["O", 0.1398, 0.815, 0.8753], ["Mg", 0.6716, 0.2046, 0.0094], ["O", 0.9431, 0.292, 0.2301], ["O", 0.9589, 0.8512, 0.3626], ["O", 0.537, 0.093, 0.987], ["Al", 0.7098, 0.8766, 0.7218], ["Mg", 0.4833, 0.7157, 0.0219], ["O", 0.046, 0.6608, 0.4908], ["O", 0.6711, 0.3711, 0.0447], ["Mg", 0.2003, 0.6048, 0.0596], ["O", 0.0216, 0.0357, 0.834], ["Al", 0.1202, 0.6805, 0.8066], ["O", 0.9162, 0.0385, 0.2181], ["Mg", 0.2533, 0.9606, 0.4008], ["O", 0.1767, 0.5694, 0.8917], ["O", 0.2511, 0.6259, 0.3477], ["N", 0.7714, 0.8447, 0.5821], ["N", 0.0859, 0.7294, 0.1312], ["O", 0.2546, 0.1782, 0.9195], ["O", 0.309, 0.1776, 0.2067], ["O", 0.8952, 0.9056, 0.9805], ["Mg", 0.046, 0.4205, 0.1686], ["O", 0.5034, 0.4899, 0.4018], ["Mg", 0.6006, 0.6123, 0.3258], ["O", 0.2488, 0.8568, 0.2688], ["Mg", 0.13, 0.2081, 0.2632], ["Al", 0.3397, 0.7248, 0.2678], ["Mg", 0.547, 0.7068, 0.7576], ["O", 0.8488, 0.6516, 0.9557], ["O", 0.5495, 0.886, 0.7335], ["O", 0.8243, 0.7736, 0.1712], ["Al", 0.9224, 0.1664, 0.1303], ["O", 0.5242, 0.2434, 0.3557], ["O", 0.0394, 0.342, 0.853], ["O", 0.7235, 0.0101, 0.8029], ["O", 0.411, 0.723, 0.8695], ["O", 0.9307, 0.0324, 0.5643], ["Mg", 0.0754, 0.7052, 0.3124], ["Al", 0.5664, 0.3817, 0.3085], ["Al", 0.5497, 0.8987, 0.3326], ["O", 0.3091, 0.4053, 0.7555], ["Mg", 0.2194, 0.1821, 0.5034], ["O", 0.5689, 0.6764, 0.5767], ["Al", 0.2135, 0.8372, 0.118], ["Al", 0.5273, 0.4354, 0.0533], ["Al", 0.0428, 0.0371, 0.6702], ["O", 0.7462, 0.1735, 0.1649], ["O", 0.1929, 0.4335, 0.0729], ["N", 0.7206, 0.4364, 0.2961], ["Mg", 0.2328, 0.3852, 0.9076], ["Al", 0.2271, 0.8483, 0.6563], ["Mg", 0.7397, 0.5185, 0.9852], ["N", 0.4905, 0.7522, 0.3164], ["Mg", 0.2736, 0.1226, 0.7564], ["N", 0.7597, 0.6745, 0.3941], ["Mg", 0.7617, 0.7943, 0.0089], ["Mg", 0.3291, 0.4664, 0.3958], ["Mg", 0.0368, 0.304, 0.6848], ["O", 0.1301, 0.0925, 0.3826], ["Al", 0.8354, 0.5384, 0.3566], ["Mg", 0.2329, 0.0844, 0.068], ["O", 0.3655, 0.0918, 0.4493], ["O", 0.1047, 0.4325, 0.5894], ["Mg", 0.5079, 0.5132, 0.5774], ["Mg", 0.5102, 0.3786, 0.7826], ["O", 0.9018, 0.4461, 0.4626], ["O", 0.3243, 0.3187, 0.5137], ["O", 0.9736, 0.5544, 0.2761]]}, "run_times": ["r²SCAN and HSE06 on the channel's crystal in our DFT code (8 atoms): 8 s on 16 vCPUs (Intel Xeon).", "melt, quench and vibrations of the glass with PET-MAD, 6 runs (132 atoms): 1,920 to 2,466 s each on 4 vCPUs (AMD EPYC).", "r²SCAN relaxation of the glass in our DFT code, 6 runs (132 atoms): 104 to 499 s each on 16 vCPUs (AMD EPYC, Intel Xeon).", "levels of the glass in our DFT code, once with HSE06 and twice with dielectric-dependent PBE0, 6 runs (132 atoms): 377 to 554 s each on 16 vCPUs (Intel Xeon).", "melt and quench of the insulator on the channel with PET-MAD, 10 runs (305 atoms): 877 to 1,864 s each on 16 vCPUs (AMD EPYC, Intel Xeon).", "r²SCAN relaxation of the stack in our DFT code, 10 runs (401 atoms): 151 to 727 s each on 16 vCPUs (AMD EPYC, Intel Xeon)."]}